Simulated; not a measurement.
{"formula": "CrW2TeO12", "space_group": "P1", "property": "spontaneous polarisation and its reversal", "method": {"name": "r²SCAN, by the Berry phase along a path from a relaxed non-polar structure, at 0 K", "program": "The DFT code, with our own scripts for that structure, the path, the branch and the barrier", "known_error": "In our tests on 22 ferroelectric phases, the polarisation at 0 K was typically 28% from the one measured at finite temperature and usually too high, by half or more in all five with barriers under 5 meV per atom. At worst it was 6.6 times the measured one in SrBi₂Ta₂O₉ and 3.5 times in Sn₂P₂S₆, or 1.9 and 2.3 times other published values, which we took up only after seeing those misses. No measurement tests the barrier or the field."}, "notes": ["The polarisation is the change from the reference, a non-polar structure halfway to the reversed crystal, on the one branch that the Berry phase follows over 6 points of a path from there to the crystal, which are interpolated and not relaxed. It is the charge that this route carries, and one that moves other atoms, or turns whole molecules, can give another size or the opposite sign.", "The components add as vectors along the cell's oblique axes, and so aren't projections.", "The reference was relaxed with its symmetry held, and is given with its own axes, origin and order of sites.", "The shifts of the crystal's sites run from the reference to the crystal, and are measured from the mean of the O atoms.", "The reference is the top of the path. Another route could be easier.", "The ideal field comes from the path's steepest slope of the energy against the polarisation, with the whole crystal turning over at once. Real crystals switch at far lower fields, by moving the walls between domains, if they don't break down first.", "Of five far references that were found, DFT was given only the two that a learned potential, PET-OMat, chose after relaxing each itself. No value here is the potential's.", "References were sought only in the crystal's primitive cell. An antipolar order that needs a larger cell wasn't tried, and could lie far lower, even below the crystal.", "The values leave out spin–orbit coupling.", "The remaining notes are on the crystal's structure and ground state.", "The gap in r²SCAN is typically 20 to 30% too narrow, by our tests."], "caution": "Some of these results are doubtful; see the notes after them.", "values": {"spontaneous_polarisation_μC_per_cm2": 65.1, "switching_barrier_upper_bound_meV_per_atom": 84.1, "polar_well_depth_upper_bound_meV_per_atom": 84.1, "ideal_switching_field_upper_bound_MV_per_cm": 34.4, "its_components_along_the_axes_μC_per_cm2": {"a": 0.1, "b": 51.5, "c": -37.1}, "quanta_between_branches_μC_per_cm2": {"a": 41.8, "b": 43.6, "c": 60.3}, "shifts_along_the_polarisation_Å": {"Cr": 0.43, "W1": 0.26, "W2": 0.12, "Te": -0.04, "O1": 0.06, "O2": 0.19, "O3": -0.04, "O4": 0.17, "O5": -0.03, "O6": 0.01, "O7": -0.1, "O8": -0.02, "O9": -0.07, "O10": -0.03, "O11": -0.11, "O12": -0.01}, "reference_band_gap_eV": 0.4, "reference_energy_above_the_crystal_meV_per_atom": 84.1, "reference_structure": {"space_group": "P-1", "cell": {"a": 5.04, "b": 5.238, "c": 7.209, "alpha": 91.7, "beta": 90.04, "gamma": 90.11}, "sites": [["Cr", "1a", 0, 0, 0], ["W", "1b", 0, 0, 0.5], ["W", "1e", 0.5, 0.5, 0], ["Te", "1h", 0.5, 0.5, 0.5], ["O", "2i", 0.0904, 0.0073, 0.2442], ["O", "2i", 0.196, 0.3024, 0.5574], ["O", "2i", 0.2403, 0.7414, 0.9517], ["O", "2i", 0.2466, 0.2285, 0.9561], ["O", "2i", 0.3055, 0.8036, 0.5563], ["O", "2i", 0.3843, 0.5145, 0.251]]}}, "structure": {"cell": {"a": 5.054, "b": 5.268, "c": 7.286, "alpha": 92.97, "beta": 89.99, "gamma": 90.06}, "sites": [["Cr", "1a", 0, 0, 0], ["W", "1a", 0.5105, 0.4973, 0.0346], ["W", "1a", 0.9862, 0.9291, 0.4994], ["Te", "1a", 0.4982, 0.4286, 0.5355], ["O", "1a", 0.1021, 0.9455, 0.7916], ["O", "1a", 0.1861, 0.2337, 0.0779], ["O", "1a", 0.1977, 0.6323, 0.4842], ["O", "1a", 0.298, 0.7519, 0.082], ["O", "1a", 0.2959, 0.1294, 0.4818], ["O", "1a", 0.3933, 0.4275, 0.7869], ["O", "1a", 0.5957, 0.4238, 0.2812], ["O", "1a", 0.699, 0.7305, 0.5848], ["O", "1a", 0.7138, 0.1345, 0.976], ["O", "1a", 0.7995, 0.2264, 0.587], ["O", "1a", 0.8072, 0.6492, 0.9833], ["O", "1a", 0.8957, 0.9336, 0.2707]], "relaxed_in": "r²SCAN", "starting_structure": "a calculated one from the Alexandria database"}, "ground_state": {"method": "r²SCAN", "program": "dft", "energy_above_hull_meV_per_atom": 55, "magnetic_order": "none"}, "notes_on_the_results": {"notes": ["Those differ slightly, which adds to the error of any difference between the runs, and can by itself fail a check.", "The path has a gap at every point that was calculated.", "The search went on to far references, which take a large shear, or a shift of over 1.2 Å for some atom or 0.56 Å as a root mean square. Their paths' values are printed only for comparison, since a real crystal may well not switch by so long a route.", "A far one, in space group P-1, lies 84.1 meV per atom above the crystal. Its unrelaxed path's barrier is 1248 meV per atom, and it carries 296 μC/cm².", "A far one, in space group P-1, lies 413 meV per atom above the crystal. It gives no polarisation, since it has no gap, or one under 0.15 eV, in r²SCAN (whose gaps are usually too narrow)."]}, "run_times": {"this_property": ["r²SCAN relaxation, 6 runs (16 atoms): from 13 s (96 k-points, 2 steps) to 33 s (60 k-points, 20 steps) on 16 vCPUs, summing to 2.1 min.", "r²SCAN single point, 4 runs (16 atoms): from 13 s (200 k-points) to 46 s (432 k-points) on 16 vCPUs (Intel Xeon), summing to 99 s.", "r²SCAN single point with band energies, 9 runs (16 atoms): from 7 s (108 k-points, bands at 30 k-points) to 38 s (240 k-points, bands at 38 k-points) on 16 vCPUs (Intel Xeon), summing to 2.6 min.", "r²SCAN single point with Berry-phase polarisation, 25 runs (16 atoms, 336 k-points): 20 to 74 s each on 16 vCPUs, summing to 15 min.", "The learned potential PET-OMat, screening of polarisation-switching paths (16 atoms, 5 paths): 55 s on 4 vCPUs (AMD EPYC).", "r²SCAN single point with Berry-phase polarisation, 3 runs (16 atoms, 336 k-points): 59 s to 4.3 min each on 16 vCPUs, summing to 7.6 min.", "r²SCAN single point with Berry-phase polarisation, stopped by an error, 2 runs (16 atoms, 336 k-points): 55 to 82 s each on 16 vCPUs.", "Together these used 8.5 vCPU-hours."]}}